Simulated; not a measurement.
{"formula": "LuNi4B", "space_group": "P6/mmm", "property": "optical response and colour of a metal", "method": {"name": "r²SCAN", "program": "dft", "known_error": "In our tests on 21 metals, its reflectance near 633 nm missed the measured one by 4 percentage points in the median, but by 19 to 28 in copper, TiN and AuAl₂, and in an earlier test by 38 in VN."}, "notes": ["The spectrum is that of independent particles, without local fields or spin–orbit coupling. The free electrons' damping isn't calculated, but taken as 0.1 eV. The transitions between bands are smeared by 0.1 eV, and their lifetimes, which would smooth peaks and dips, are left out.", "A reflectance is a flat surface's at normal incidence, and the colour is that of its mirror reflection in daylight. They and ε are means over polarisations. The film is free-standing and has that mean ε, and the sunlight is AM1.5G. The sphere is far smaller than the wavelength, and a value for a range is a mean over photon energy.", "The lowest plasmon is taken as the first energy at which ε₁ rises through zero with an ε₂ under 2, or under 5 if that zero is sharp. The strongest peak of energy loss can lie far higher. Over 8 eV ε₁ often grazes zero, so the plasmon can be many eV wide, and another zero could have counted. Its energy hasn't been tested against measurement."], "values": {"unscreened_plasma_energy_of_free_electrons_eV": 3.8, "least_unscreened_plasma_energy_over_polarisations_eV": 3.02, "polarisation_of_plasmon_and_onset": "along c", "lowest_plasmon_eV": 15.15, "interband_onset_eV": null, "reflectance_percent": {"450 nm": 60, "550 nm": 61, "633 nm": 62, "650 nm": 62}, "permittivity_at_633_nm": {"ε1": -5.7, "ε2": 26}, "interband_ε2": {"0.5 eV": 81, "0.75 eV": 65, "1 eV": 48, "1.25 eV": 31, "1.5 eV": 27, "2 eV": 25, "3 eV": 11, "5 eV": 8.2}, "plasmonic_quality_−ε1/ε2_at_633_nm": 0.22, "colour_CIELAB": {"L*": 83, "a*": 0, "b*": 2, "C*": 2}, "sunlight_absorbed_by_an_opaque_piece_percent": 36, "daylight_through_a_10_nm_film_percent": 20, "width_of_hyperbolic_range_eV": 0.0, "absorption_of_a_small_sphere_in_water_um2_per_um3": {"400 to 700 nm": 16, "700 to 1350 nm": 4.5}, "mean_interband_ε2_from_800_to_2500_nm": 47}, "structure": {"cell": {"a": 4.883, "c": 6.868}, "sites": [["Lu", "1a", 0, 0, 0], ["Lu", "1b", 0, 0, 0.5], ["Ni", "2c", "1/3", "2/3", 0], ["Ni", "6i", 0.5, 0, 0.2906], ["B", "2d", "1/3", "2/3", 0.5]], "relaxed_in": "r²SCAN", "starting_structure": "a calculated one from the Materials Project"}, "ground_state": {"method": "r²SCAN", "program": "dft", "energy_above_hull_meV_per_atom": 0, "magnetic_order": "none"}, "notes_on_the_results": {"notes": ["The free electrons' plasma energy is 3.80 eV (3.0 across c and 5.0 along c). The plasmon is given for light polarised along c, where the crystal conducts best. That polarisation's ε₁ first rises through zero at 8.67 eV, but with an ε₂ of 2.2 that is too damped to count as a plasmon. With such a loss a zero counts only if its width is under a fifth of its energy, and this one's width is 2.83 eV. The lowest zero that is sharp, or has little loss, is the plasmon at 15.15 eV.", "For light polarised along c, the ε₂ of the transitions between bands is already over 1 at 0.3 eV, the lowest energy that is looked at, so no onset is given. A clear window, in which it stays under 1 just above the plasmon, is looked for only where the plasmon lies under 5 eV.", "At 633 nm, depending on the polarisation, it reflects 60% across c and 67% along c, a contrast of 7 points.", "The absorption of a small sphere of it in water has no strong, clear peak between 0.5 and 5 eV, but rises to 62 μm² per μm³ by 5 eV. The sphere's plasmon needs ε₁ near −3.5 and a small ε₂.", "From 4.01 eV to 4.77 eV, ε₁ is negative for one polarisation and positive for another, and that is the widest of several such stretches. But to count as hyperbolic it has to be larger in size than ε₂ in both, and no such range is 0.05 eV wide. Within that stretch it comes nearest at 4.48 eV, where ε is 1.2 + 7.6i across c and −2.4 + 6.3i along c."]}, "run_times": {"this_property": ["r²SCAN single point with independent-particle optics (12 atoms, 567 k-points, 97 empty bands): 42 min on 4 vCPUs (AMD EPYC)."]}}